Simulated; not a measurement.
{"material": "Ba2N", "space_group": "R-3m (166)", "method": "Plane-wave PAW DFT in our DFT code, on a perfect, fully ordered crystal, which may really be disordered, or stable only at another pressure or temperature. The main method, r²SCAN, relaxed it at 0 K within its space group, and searched its primitive cell for a lower electronic or magnetic state. Its Fermi surface is in r²SCAN, PBEsol, LAK (the meta-GGA of Lebeda, Aschebrock and Kümmel), HSE06 and r²SCAN with spin–orbit coupling, all from that structure and any moments, with no further search. Spin–orbit coupling is left out unless it's named. The interpolated bands were cut into sheets at a row of energies, for a thermal mean at 295 K, and Chambers's formula was summed over the electrons' semiclassical orbits on them, without magnetic breakdown. Except in any section on phonons, the scattering isn't calculated. Every state is assumed to have either the same mean free path λ or the same relaxation time, whose size then cancels from the weak-field Hall coefficient. The Hall tensors for assumed scattering in r²SCAN, PBEsol, LAK, HSE06 and r²SCAN with spin–orbit coupling, at 295 and 0 K, and any bands' parts of them, come instead from further runs, in which our own code summed the weak-field limit of Chambers's formula over the sheets' triangles, with no orbits. Those sheets were cut at the usual accuracy.", "definitions": "The Hall tensor R is that of E = (R B) × J, and is negative for electrons. Its mean is a third of its trace. The Hall density is 1/|eR|, from that mean, and counts the carriers only for a single round pocket. ρλ is the resistivity times an equal path, and its mean is that of the mean conductivity. The Hall mobility is the size of the mean R over the mean resistivity, so in an anisotropic metal it mixes directions. It's left out where the anisotropy is extreme, or puts it above the mobility for every choice of axes. The ballistic conductance is per area of the named plane. x lies along a, y in the plane of a and b, and z at right angles to both.", "tests": "Our tests, as shares of a Hall tensor's largest component (or of 0.5e-10 m³/C, if that is more), for assumed scattering: in the main method, finer meshes and sheets moved about 4,000 metals' tensors at 0 K by a median 0.3%, about one in 100 by over 10%, and the worst by 56%. Our own sum over the triangles stands in for the orbits where the usual sheets failed, where ρλ differs over tenfold between directions, or where the tensors at 0 and 295 K lie very far apart. In PBEsol, VASP with BoltzTraP2 repeated 131 cells of up to 8 atoms within a median 2.5% for equal paths and 5% for equal times, though a tenth were over about 20% off, and the worst 73%. The finer settings moved the mean transverse magnetoresistance at 100 T nm by a median 0.3% of itself and up to 20%, where it's over 0.001%. HSE06's k-mesh is twice as coarse as the others', and neither it nor the phonons' meshes were tested.", "lab_check": "Our Hall coefficients missed their lab check, which was fixed beforehand for equal paths. In 15 nonmagnetic compounds at room temperature, two of them silicides and none an aluminide, the main method's differed from the measured ones by a median 59%, with one sign wrong, and 5 of 14 elements' signs were wrong too. For equal times the compounds' differed by 57%, with no sign wrong. With the phonons' own scattering they differed by 39%, with no sign wrong, in the 14 that gave a value. Most of the measurements are of films or were read off figures, and three doubtful ones were left out. Other studies of three of our worst misses, which we looked for only afterwards, differ from those used by up to tenfold and lie nearer to ours, so these figures may overstate our errors up to twofold.", "series": ["Crystals in R-3m with 1 N and 2 X in the primitive cell: Hall coefficients"], "doubts": ["Dispersion may matter to its structure, and was left out, so any weakly bound layers or chains may lie too far apart.", "Some of these results are doubtful; see the notes after them."], "with_the_phonons'_scattering": {"method": "The linearised Boltzmann equation was solved at 295 K, at each functional's own 0 K lattice and without spin–orbit coupling, with harmonic phonons and their couplings from density-functional perturbation theory. It leaves out thermal expansion, anharmonicity, defects and all other scattering. The mean free path is ρλ over the resistivity, averaged over three axes.", "by_method": {"r²SCAN": {"Hall_coefficient_1e-10_m3_C": {"field along a": -31.6, "field along c": -10.6, "mean": -24.6}, "resistivity_uohm_cm": {"along a": 48.0, "along c": 967.0, "mean": 70.3}, "mean_free_path_nm": 4.59, "cell_lengths_A": [4.01, 4.01, 22.97]}, "PBEsol": {"Hall_coefficient_1e-10_m3_C": {"field along a": -9.11, "field along c": -7.6, "mean": -8.61}, "resistivity_uohm_cm": {"along a": 80.5, "along c": 505.0, "mean": 112.0}, "mean_free_path_nm": 2.39, "Hall_mobility_cm2_V_s": 7.7, "cell_lengths_A": [3.924, 3.924, 22.471]}, "RPBE": {"Hall_coefficient_1e-10_m3_C": {"field along a": -40.5, "field along c": -13.1, "mean": -31.4}, "resistivity_uohm_cm": {"along a": 53.8, "along c": 922.0, "mean": 78.4}, "mean_free_path_nm": 4.48, "Hall_mobility_cm2_V_s": 40.0, "cell_lengths_A": [4.093, 4.093, 23.11]}}, "the_resistivity's_lab_check": "This method missed its lab check. At room temperature the main method differed from the measured phonon-limited resistivities of 10 compounds by a factor of 1.6 on average (7 too low). Studies of one compound can differ by 70%. It differed from 16 less certain values, most of which include defects' resistance, by a factor of 1.9 on average (15 too low)."}, "Hall_coefficient_at_295_K_for_assumed_scattering_1e-10_m3_C": {"r²SCAN": {"equal_mean_free_paths": {"field along a": -17.5, "field along c": -3.1, "mean": -12.7}, "equal_relaxation_times": {"field along a": -11.6, "field along c": -5.85, "mean": -9.66}}, "PBEsol": {"equal_mean_free_paths": {"field along a": -10.5, "field along c": -0.507, "mean": -7.16}, "equal_relaxation_times": {"field along a": -9.82, "field along c": -4.29, "mean": -7.98}}, "LAK": {"equal_mean_free_paths": {"field along a": -11.0, "field along c": -5.54, "mean": -9.18}, "equal_relaxation_times": {"field along a": -14.8, "field along c": -6.83, "mean": -12.2}}, "HSE06": {"equal_mean_free_paths": {"field along a": -4.78, "field along c": -6.39, "mean": -5.32}, "equal_relaxation_times": {"field along a": -19.8, "field along c": -6.86, "mean": -15.5}}, "r²SCAN with spin–orbit coupling": {"equal_mean_free_paths": {"field along a": -17.5, "field along c": -3.22, "mean": -12.7}, "equal_relaxation_times": {"field along a": -11.5, "field along c": -5.92, "mean": -9.67}}}, "its_mean_for_equal_paths": {"sign": "All 5 methods with a value have it negative, though they share that assumption.", "range_across_methods_1e-10_m3_C": 7.38, "as_percent_of_their_mean_size": 78.0}, "from_that_mean": {"r²SCAN": {"sign": "as of electrons", "Hall_density_1e22_per_cm3": 0.492, "Hall_density_per_atom": 0.175, "Hall_mobility_for_each_nm_of_path_cm2_V_s": 3.25}, "PBEsol": {"sign": "as of electrons", "Hall_density_1e22_per_cm3": 0.872, "Hall_density_per_atom": 0.31, "Hall_mobility_for_each_nm_of_path_cm2_V_s": 2.15}, "LAK": {"sign": "as of electrons", "Hall_density_1e22_per_cm3": 0.68, "Hall_density_per_atom": 0.242, "Hall_mobility_for_each_nm_of_path_cm2_V_s": 2.17}, "HSE06": {"sign": "as of electrons", "Hall_density_1e22_per_cm3": 1.17, "Hall_density_per_atom": 0.417}, "r²SCAN with spin–orbit coupling": {"sign": "as of electrons", "Hall_density_1e22_per_cm3": 0.49, "Hall_density_per_atom": 0.174, "Hall_mobility_for_each_nm_of_path_cm2_V_s": 3.24}}, "by_band_in_r²SCAN_for_equal_paths": {"about": "The bands near the Fermi level, upwards in energy, but for those with next to no part. Two that a screw axis sticks together on a face of the zone count as one.", "bands": [{"percent_of_the_conductivity": 100.0, "part_of_the_mean_Hall_coefficient_1e-10_m3_C": -12.7}]}, "magnetoresistance": {"about": "The rise of the resistivity in a field, in % and to no finer than 0.001, for equal paths. It depends only on the field times the path. A mean is over fields and currents along x, y and z. These values have no lab check.", "transverse_mean": {"r²SCAN": {"100 T nm": 0.65, "1000 T nm": 32.0}, "PBEsol": {"100 T nm": 0.56, "1000 T nm": 27.0}, "LAK": {"100 T nm": 0.56, "1000 T nm": 28.0}, "HSE06": {"100 T nm": 0.36, "1000 T nm": 21.0}, "r²SCAN with spin–orbit coupling": {"100 T nm": 0.66, "1000 T nm": 32.0}}, "longitudinal_mean": {"r²SCAN": {"100 T nm": 0.47, "1000 T nm": 20.0}, "PBEsol": {"100 T nm": 0.55, "1000 T nm": 21.0}, "LAK": {"100 T nm": 0.41, "1000 T nm": 21.0}, "HSE06": {"100 T nm": 0.28, "1000 T nm": 17.0}, "r²SCAN with spin–orbit coupling": {"100 T nm": 0.47, "1000 T nm": 20.0}}, "in_r²SCAN_at_100_T_nm": {"field along x": {"current along x": 0.14, "current along y": 0.17, "current along z": 1.5}, "field along y": {"current along x": 0.17, "current along y": 0.14, "current along z": 1.5}, "field along z": {"current along x": 0.25, "current along y": 0.25, "current along z": 1.1}}}, "Fermi_surface": {"r²SCAN": {"rho_lambda_1e-16_ohm_m2": {"along a": 27.6, "along c": 229.0, "mean": 39.1}, "mean_speed_1e5_m_s": 3.64, "ballistic_conductance_1e15_S_m2": {"(0001)": 0.0605, "(10-10)": 0.23, "(11-20)": 0.242, "(10-11)": 0.229}}, "PBEsol": {"rho_lambda_1e-16_ohm_m2": {"along a": 24.5, "along c": 119.0, "mean": 33.4}, "mean_speed_1e5_m_s": 3.06, "ballistic_conductance_1e15_S_m2": {"(0001)": 0.101, "(10-10)": 0.265, "(11-20)": 0.276, "(10-11)": 0.263}}, "LAK": {"rho_lambda_1e-16_ohm_m2": {"along a": 29.1, "along c": 499.0, "mean": 42.3}, "mean_speed_1e5_m_s": 4.14, "ballistic_conductance_1e15_S_m2": {"(0001)": 0.0446, "(10-10)": 0.218, "(11-20)": 0.226, "(10-11)": 0.216}}, "HSE06": {"rho_lambda_1e-16_ohm_m2": {"along a": 29.4, "along c": 789.0, "mean": 43.2}, "mean_speed_1e5_m_s": 4.84, "ballistic_conductance_1e15_S_m2": {"(0001)": 0.0387, "(10-10)": 0.215, "(11-20)": 0.223, "(10-11)": 0.213}}, "r²SCAN with spin–orbit coupling": {"rho_lambda_1e-16_ohm_m2": {"along a": 27.7, "along c": 239.0, "mean": 39.3}, "mean_speed_1e5_m_s": 3.65, "ballistic_conductance_1e15_S_m2": {"(0001)": 0.0591, "(10-10)": 0.229, "(11-20)": 0.241, "(10-11)": 0.228}}}, "at_0_K": {"Hall_coefficient_1e-10_m3_C": {"r²SCAN": {"equal_mean_free_paths": {"field along a": -23.3, "field along c": -2.02, "mean": -16.2}, "equal_relaxation_times": {"field along a": -14.3, "field along c": -5.98, "mean": -11.5}}, "LAK": {"equal_mean_free_paths": {"field along a": -2.2, "field along c": -6.53, "mean": -3.64}, "equal_relaxation_times": {"field along a": -19.7, "field along c": -6.97, "mean": -15.5}}, "HSE06": {"equal_mean_free_paths": {"field along a": -3.29, "field along c": -6.54, "mean": -4.37}, "equal_relaxation_times": {"field along a": -22.6, "field along c": -6.93, "mean": -17.4}}}, "largest_change_of_a_component_with_finer_meshes_and_sheets_in_r²SCAN": {"equal_mean_free_paths": {"1e-10_m3_C": 0.2, "percent_of_the_largest_component": 0.9}, "equal_relaxation_times": {"1e-10_m3_C": 0.044, "percent_of_the_largest_component": 0.3}}}, "copper_calculated_likewise": {"Hall_coefficient_at_295_K_1e-10_m3_C": {"with_the_phonons'_scattering": {"r²SCAN": -0.399, "PBEsol": -0.389, "RPBE": -0.477}, "equal_mean_free_paths": {"r²SCAN": -0.357, "PBEsol": -0.358, "LAK": -0.35, "HSE06": -0.375}, "equal_relaxation_times": {"r²SCAN": -0.452, "PBEsol": -0.453, "LAK": -0.444, "HSE06": -0.472}}, "transverse_magnetoresistance_at_100_T_nm_percent": {"r²SCAN": 0.027, "PBEsol": 0.027, "LAK": 0.027, "HSE06": 0.028}}, "structure_in_r²SCAN": {"conventional_cell": {"lengths_A": [4.0104, 4.0104, 22.9699], "angles_deg": [90.0, 90.0, 120.0]}, "primitive_vectors_A": [[2.0052, 1.1577, 7.6566], [-2.0052, 1.1577, 7.6566], [0.0, -2.3154, 7.6566]], "fractional_sites": [["Ba", 0.2685, 0.2685, 0.2685], ["Ba", 0.7315, 0.7315, 0.7315], ["N", 0.0, 0.0, 0.0]]}, "notes_on_the_results": {"doubts": ["In r²SCAN its ρλ differs 8.3-fold between directions, so a polycrystal's Hall coefficient can lie far from this mean.", "In HSE06 it conducts so poorly in some direction that the Hall components with the current or the Hall voltage along it, and so their mean, may be numerically unsure.", "In LAK the Hall tensor's terms change sharply with energy, which our row of energies may not resolve, so at 295 K it may be 10% off or more."]}, "run_times": ["r²SCAN relaxation of the crystal, with a search for lower electronic states, in our DFT code (3 atoms): 141 s on 32 vCPUs (Intel Xeon).", "r²SCAN Fermi sheets at 295 K, with their orbits in a magnetic field, in our DFT code (3 atoms): 42 s on 16 vCPUs (Intel Xeon).", "r²SCAN Fermi sheets at 0 K, with their orbits in a magnetic field, in our DFT code, 2 runs (3 atoms): 38 to 39 s each on 16 vCPUs (Intel Xeon).", "PBEsol Fermi sheets at 295 K, with their orbits in a magnetic field, in our DFT code (3 atoms): 31 s on 16 vCPUs (AMD EPYC 9755).", "LAK Fermi sheets at 295 K, with their orbits in a magnetic field, in our DFT code (3 atoms): 30 s on 16 vCPUs (AMD EPYC 9755).", "LAK Fermi sheets at 0 K, with their orbits in a magnetic field, in our DFT code (3 atoms): 41 s on 16 vCPUs (Intel Xeon).", "HSE06 Fermi sheets at 295 K, with their orbits in a magnetic field, in our DFT code (3 atoms): 62 s on 16 vCPUs (AMD EPYC).", "HSE06 Fermi sheets at 0 K, with their orbits in a magnetic field, in our DFT code (3 atoms): 121 s on 16 vCPUs (Intel Xeon).", "r²SCAN with spin–orbit coupling Fermi sheets at 295 K, with their orbits in a magnetic field, in our DFT code (3 atoms): 88 s on 16 vCPUs (Intel Xeon).", "r²SCAN phonons and their Hall coefficient, in our DFT code (3 atoms): 749 s on 32 vCPUs (AMD EPYC).", "PBEsol relaxation of the crystal, with a search for lower electronic states, in our DFT code (3 atoms): 45 s on 32 vCPUs (AMD EPYC).", "PBEsol phonons and their Hall coefficient, in our DFT code (3 atoms): 1,069 s on 32 vCPUs (Intel Xeon).", "RPBE relaxation of the crystal, with a search for lower electronic states, in our DFT code (3 atoms): 118 s on 32 vCPUs (AMD EPYC 9755).", "RPBE phonons and their Hall coefficient, in our DFT code (3 atoms): 983 s on 32 vCPUs (AMD EPYC 9755).", "r²SCAN Fermi sheets at 295 K, for the sum over their triangles, in our DFT code (3 atoms): 87 s on 16 vCPUs (AMD EPYC).", "PBEsol Fermi sheets at 295 K, for the sum over their triangles, in our DFT code (3 atoms): 24 s on 16 vCPUs (AMD EPYC).", "LAK Fermi sheets at 295 K, for the sum over their triangles, in our DFT code (3 atoms): 80 s on 16 vCPUs (Intel Xeon).", "HSE06 Fermi sheets at 295 K, for the sum over their triangles, in our DFT code (3 atoms): 320 s on 16 vCPUs (Intel Xeon).", "r²SCAN with spin–orbit coupling Fermi sheets at 295 K, for the sum over their triangles, in our DFT code (3 atoms): 79 s on 16 vCPUs (AMD EPYC).", "r²SCAN Fermi sheets at 0 K, for the sum over their triangles, in our DFT code (3 atoms): 57 s on 16 vCPUs (Intel Xeon)."]}